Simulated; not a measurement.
{"formula": "Na3Sr2UO6", "space_group": "C2/m", "property": "magnetic ground state among collinear orders", "method": {"name": "r²SCAN+U (U = 1 eV on uranium)", "program": "dft", "known_error": "On oxides and halides of Ce and uranium we have tested it on only two measured magnets, which are too few to give its error."}, "notes": ["The moments are spins alone, and a site's is that within a sphere whose radius is about 0.4 of its atom's shortest bond.", "The values with spin–orbit coupling rest on a further run, with no atom moved and the spins started along c. All the others leave it out. A small change in an actinide's spin doesn't show that the coupling matters little.", "The moments on uranium are the spins alone, without the orbital moment, which opposes the spin and is usually as large or larger. The real moments on uranium, and their order, may be quite different, or they may vanish.", "In our tests on UO₂, CeO₂ and CeF₃, the gap in r²SCAN+U was about 1 to 3 eV too narrow (against the measured gaps in Chen and Kaltsoyannis, J. Phys. Chem. C 126, 11426, 2022; Lukens et al., Chemical Science, 2023; and Itoh et al., Journal of Luminescence, 2009).", "With spin–orbit coupling a gap in r²SCAN+U is usually too narrow, so it needn't be nearer the real one than the gap without."], "caution": "Some of these results are doubtful; see the notes after them.", "values": {"magnetic_order": "ferromagnetic", "kind_of_order_is_decided_in_this_method": false, "net_moment_μB_per_formula_unit": 1.0, "magnetisation_T": 0.064, "site_moments_μB": {"U": 0.9}, "with_spin_orbit": {"sizes_of_spin_moments_μB": {"U": 0.84}, "net_spin_moment_μB_per_formula_unit": 0.95}, "without_it_on_the_same_k_points": {"sizes_of_spin_moments_μB": {"U": 0.9}, "net_spin_moment_μB_per_formula_unit": 1.0}, "list_of_orders": [{"order": "spins opposed in all of the U–U pairs at 5.90 Å, none at 6.17 Å and none at 6.20 Å", "energy_meV_per_magnetic_atom": 0.0}, {"order": "parallel spins", "energy_meV_per_magnetic_atom": 0}, {"order": "spins opposed in none of the U–U pairs at 5.90 Å, none at 6.17 Å and all at 6.20 Å", "energy_meV_per_magnetic_atom": 0.2}, {"order": "spins opposed in none of the U–U pairs at 5.90 Å, all at 6.17 Å and half at 6.20 Å", "energy_meV_per_magnetic_atom": 0.2}]}, "structure": {"cell": {"a": 6.168, "b": 10.756, "c": 5.896, "beta": 110.3}, "sites": [["Na", "2a", 0, 0, 0], ["Na", "4g", 0, 0.3455, 0], ["Sr", "4h", 0, 0.1677, 0.5], ["U", "2d", 0, 0.5, 0.5], ["O", "4i", 0.2763, 0, 0.7135], ["O", "8j", 0.2185, 0.3541, 0.7219]], "relaxed_in": "r²SCAN+U (U = 1 eV on uranium)", "starting_structure": "a calculated one from the Alexandria database"}, "ground_state": {"method": "r²SCAN+U", "program": "dft", "energy_above_hull_meV_per_atom": 0}, "notes_on_the_results": {"notes": ["By their coarse meshes of k-points, the list's energies can be several meV off.", "The lowest orders that were compared lie within 1 meV per magnetic atom of each other, so in this method the crystal would order only below about 10 K, if at all, unless other pairs of spins couple more strongly.", "The magnetic order is undecided, since the lowest states are too close to rank with confidence. One of them has opposed spins and no net moment, and the values are for another.", "This is the lowest state found from seven collinear starts. The list's distances and energies, per U, are from rougher runs with fewer k-points, on the structure relaxed from parallel spins. With the full k-points, and relaxed only where that promised a gain, the best other state lies within 0.1 meV per U of it. The gap depends on the order: in r²SCAN+U and on the same k-points, another state, with opposed spins and no net moment, has a gap that is 0.11 eV wider. The list leaves out further states, from +0.2 up.", "The electrons with a U may settle in several states, and this is the lowest that a search found in this cell."]}}